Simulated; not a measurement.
{"formula": "FeCo", "space_group": "Pm-3m", "property": "lattice thermal conductivity", "of": {"temperature_K": 600}, "method": {"name": "the phonons' Boltzmann equation with three-phonon, four-phonon and isotope scattering but none by electrons or spins, and wave-like tunnelling between branches, on forces from r²SCAN", "program": "The DFT code, phono3py 4.13 and FourPhonon 1.3, with our own scripts for the force constants", "known_error": "In our test on six metals, against the lattice's part in published calculations that have the electrons' scattering, three came within 15% and three were about 2 to 4 times too high, and four carbides and nitrides that we checked for their high values were 4 to 9 times too high."}, "notes": ["The conductivity is a mean over directions, for the perfect lattice as it is at 0 K, whether or not that survives to this temperature.", "The force constants were fitted to the forces in 72 randomly displaced supercells, without the long-range forces of Born charges, which need a gap.", "The forces are those of its ferromagnetic order at 0 K. Heat that the spins carry is left out, and so is their scattering of phonons.", "In r²SCAN the crystal has no gap, or one of under 0.1 eV. Heat that electrons carry, which is most of a good metal's, is left out, and so is their scattering of phonons. In our test, InAs, InSb and black phosphorus, whose calculated gaps are under 0.1 eV, came within 13% of their measured conductivities. Cu, TiC and θ-TaN came within 15% of the lattice's part in published calculations that have that scattering, but W was 4 times as high. Al was about 2 to 3.5 times as high as published even without it.", "The strongest bonds set the cubic forces' share, which says little of a loosely held atom.", "The carriers' medians are weighted by the heat that each mode carries, and that of the free path needn't be the product of the other two. These medians follow whichever modes still carry the heat, so more scattering can raise them.", "Branches are counted from the lowest at each wavevector.", "The phonons' mesh has 9,261 wavevectors, and a listed mode's share of the heat is that of all its equivalent wavevectors together. The modes nearest Γ also stand for the longer waves that the mesh misses, so their shares, and those of the lowest frequencies, depend on the mesh. The four-phonon rates are sampled at random, so the lifetime and share of a mode that is scattered mostly that way can be far off.", "The grains' walls are taken to scatter every phonon.", "The heat capacity and the diffusivity too are the vibrations' alone.", "The supercells' electrons are smeared by 0.2 eV, which weakens any anomaly that comes from the Fermi surface.", "Wavevectors q are in the reciprocal axes of the conventional cell.", "The remaining notes are on the crystal's structure and ground state.", "r²SCAN can give a metal moments that are too large, or that the real one lacks, and can choose the wrong order."], "caution": "Some of these results are doubtful; see the notes after them.", "structure": {"cell": {"a": 2.838}, "sites": [["Fe", "1a", 0, 0, 0], ["Co", "1b", 0.5, 0.5, 0.5]], "relaxed_in": "r²SCAN", "starting_structure": "a measured one from the Crystallography Open Database"}, "values": {"conductivity_W_per_m_K": 43, "isotopically_pure_conductivity_W_per_m_K": 43, "conductivity_in_100_nm_grains_W_per_m_K": 32, "lattice_thermal_diffusivity_mm2_per_s": 12, "isochoric_heat_capacity_MJ_per_m3_K": 3.53, "heat_carriers": {"median_free_path_nm": 26, "median_speed_km_per_s": 3.0, "median_lifetime_ps": 7.6, "percent_of_heat_capacity_that_carries_half_the_heat": 11}, "frequency_below_which_heat_is_carried_cm-1": {"50%": 186, "90%": 244}, "percent_of_heat_by_frequency_cm-1": {"0 to 50": 5, "50 to 100": 7, "100 to 150": 15, "150 to 200": 34, "200 to 250": 30, "250 to 300": 9}, "percent_of_heat_by_branch": {"1": 24, "2": 26, "3": 35, "4": 10, "5": 5, "6": 0}, "modes_that_carry_the_most_heat": [{"branch": 3, "at": "q = (1/21, 0, 0)", "equivalent_wavevectors": 6, "frequency_cm-1": 34, "speed_km_per_s": 6.0, "lifetime_ps": 89, "percent_of_heat": 1.6}, {"branch": 3, "at": "q = (1/21, 1/21, 0)", "equivalent_wavevectors": 12, "frequency_cm-1": 52, "speed_km_per_s": 6.5, "lifetime_ps": 27, "percent_of_heat": 1.0}, {"branch": 3, "at": "q = (4/21, 1/7, 1/21)", "equivalent_wavevectors": 48, "frequency_cm-1": 178, "speed_km_per_s": 5.3, "lifetime_ps": 11, "percent_of_heat": 0.9}, {"branch": 3, "at": "q = (4/21, 2/21, 1/21)", "equivalent_wavevectors": 48, "frequency_cm-1": 159, "speed_km_per_s": 5.6, "lifetime_ps": 9.7, "percent_of_heat": 0.9}, {"branch": 3, "at": "q = (1/7, 2/21, 1/21)", "equivalent_wavevectors": 48, "frequency_cm-1": 134, "speed_km_per_s": 6.0, "lifetime_ps": 7.3, "percent_of_heat": 0.8}, {"branch": 3, "at": "q = (4/21, 1/7, 2/21)", "equivalent_wavevectors": 48, "frequency_cm-1": 186, "speed_km_per_s": 5.0, "lifetime_ps": 10, "percent_of_heat": 0.8}, {"branch": 3, "at": "q = (5/21, 2/21, 1/21)", "equivalent_wavevectors": 48, "frequency_cm-1": 184, "speed_km_per_s": 5.1, "lifetime_ps": 9.3, "percent_of_heat": 0.7}, {"branch": 3, "at": "q = (5/21, 1/7, 1/21)", "equivalent_wavevectors": 48, "frequency_cm-1": 199, "speed_km_per_s": 4.8, "lifetime_ps": 9.0, "percent_of_heat": 0.7}], "heat_capacity_weighted_anharmonic_linewidth_percent_of_frequency": 0.49, "cubic_forces_at_classical_thermal_displacements_percent_of_harmonic": 16, "four_phonon_percent_of_heat_carrying_phonons_scattering": 32, "tunnelling_percent_of_conductivity": 0}, "ground_state": {"method": "r²SCAN", "program": "dft", "energy_above_hull_meV_per_atom": 0, "magnetic_order": "ferromagnetic"}, "notes_on_the_results": {"notes": ["Its phonons live so long that scattering by electrons, which is left out, may well dominate. So the conductivity may be several times too high, and fall too fast with temperature.", "The conductivity would be 108% higher without four-phonon scattering, and 15% lower in the relaxation-time approximation. The rise without four-phonon scattering is more than those collisions' share suggests, partly since it rests on modes with little other scattering, which are sampled coarsely.", "Our own correction for the longest sound waves, which phono3py's mesh samples poorly, gives 2% of the conductivity.", "A separate calculation of its harmonic spectrum, by frozen waves, found no imaginary mode at its own wavevectors."]}, "run_times": {"this_property": ["Drawing of randomly displaced supercells: 1 s on 4 vCPUs (Intel Xeon).", "r²SCAN single point, 76 runs (spin-polarised): from 29 s (16 atoms, 72 k-points) to 4.1 min (32 atoms, 48 k-points) on 16 vCPUs, summing to 1.9 h.", "phono3py and FourPhonon, phonon Boltzmann transport with three-phonon scattering and randomly sampled four-phonon processes, after a fit of force constants to given forces (2 atoms, 9,261 three-phonon q-points): 3.0 min on 16 vCPUs (AMD EPYC).", "Together these used 32 vCPU-hours."]}}